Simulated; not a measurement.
{"formula": "YNi2", "space_group": "Fd-3m", "property": "surface energy and work function", "of": {"face": "(3 1 1)", "terminations": ["Ni, with Y at 0.80 Å beneath it as cut", "Y, with 3 Ni at 0.27 Å beneath it as cut"]}, "method": {"name": "r²SCAN on a slab", "program": "dft", "known_error": "In our r²SCAN tests, work functions were 0.2 eV too low on average and up to 0.7 (37 faces of 16 crystals), and five elements' mean surface energies within 21% of measurement; compounds' are untested."}, "notes": ["The slab has no spin, so any moment that Ni would take up at the face is left out.", "The surface stress is rough: in our test on one face of a metal, it went from 0.8 to 1.9 N/m with the mesh and the thickness.", "The cut breaks 35.7 Y–Ni (2.95 Å), 16.6 Ni–Ni (2.52 Å) and 7.1 Y–Y (3.08 Å) bonds per nm², for the two new faces together.", "The slab's two sides differ, so its energy and stress are their means, and any pair of numbers is in the order of the terminations.", "The slab is bare and stoichiometric. A learned potential (PET-OMat) chose its cut and starting positions, from which r²SCAN relaxed it, with its middle held. A reconstruction may have been missed, and no other thickness was tried."], "structure": {"origin_choice": 2, "cell": {"a": 7.122}, "sites": [["Y", "8a", 0.125, 0.125, 0.125], ["Ni", "16d", 0.5, 0.5, 0.5]], "relaxed_in": "r²SCAN", "starting_structure": "a calculated one from the Materials Project", "slab": {"atoms": 30, "thickness_A": 10.7, "surface_cell": {"a": 5.04, "b": 8.72, "gamma": 106.8}}}, "values": {"mean_surface_energy_J_per_m2": 1.65, "work_function_eV": [3.59, 3.32], "mean_tensile_surface_stress_averaged_over_directions_N_per_m": 2.4, "outer_atoms_move_out_from_slab_middle_A": [{"Ni": -0.36}, {"Y": 0.15}]}, "ground_state": {"method": "r²SCAN", "program": "dft", "energy_above_hull_meV_per_atom": 5, "magnetic_order": "none"}, "notes_on_the_results": {"notes": ["Another cut of this face gives 1.62 J/m²."]}, "run_times": {"this_property": ["The learned potential PET-OMat, first guess at the structure, which DFT may not use (6 atoms): 9 s on 4 vCPUs (AMD EPYC).", "The learned potential PET-OMat, screening and relaxations of candidate slabs, 3 runs (at most 112 atoms): from 76 s (1 face) to 3.4 min (7 faces) on 16 vCPUs (AMD EPYC), summing to 6.6 min.", "r²SCAN relaxation in a fixed cell, 6 runs (cell with vacuum): from 25 s (24 atoms, 64 k-points, 4 steps) to 3.5 min (48 atoms, 40 k-points, 6 steps) on 16 vCPUs (AMD EPYC), summing to 11 min.", "r²SCAN single point, 9 runs: from 29 s (12 atoms, 1,216 k-points) to 2.7 min (48 atoms, 77 k-points, cell with vacuum) on 16 vCPUs (AMD EPYC), summing to 13 min.", "r²SCAN single point, 2 runs (6 atoms): 52 s (1,936 k-points) and 2.4 min (3,751 k-points) on 4 vCPUs (AMD EPYC).", "Together these used 8.3 vCPU-hours.", "These runs were for 6 cuts of its faces together."]}}